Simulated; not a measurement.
{"title": "Selective deposition: a molecule's loss from a full layer of SiMe₃(NEt₂) [(diethylamino)trimethylsilane] on bare Mo(110), by heat", "notation": "A star marks what is bound to the surface. Where an atom or a bond is called the face's, it may be the layer's.", "scope": "Only a few sorts of loss were searched, and “the by-product” is whatever leaves the layer. The molecule's going back as it came isn't among them. What a scission leaves on the metal wasn't followed further.", "series": [{"series": "Selective deposition: a molecule's loss from a layer of SiMe₃(NEt₂) [(diethylamino)trimethylsilane] on each surface, by heat", "what_changes": "the surface"}, {"series": "Selective deposition: a molecule's loss from a layer of each inhibitor on bare Mo(110), by heat", "what_changes": "the inhibitor"}], "method": {"slab": "The slab was cut from the bulk crystal, with 4 atomic layers. The lowest 2 are held at the bulk's places. Its pattern was then repeated in a wider cell. It carries a layer of C₄H₁₀N and SiC₃H₉ from SiMe₃(NEt₂), held by N–Mo bonds (SiMe₃(NEt₂) → C₄H₁₀N* + SiC₃H₉*), with 2 in the cell, or 1.3 per nm². Learned potentials proposed that packing, and it's full by our own criterion. For each sort of loss up to three molecules were tried, from the half that the potential finds better held (or the nearest pairs, for a disulfide), and the easiest is given. A weaker one may go sooner, and the last ones later. For this record DFT relaxed all but the 44 held atoms of the slab's 144 (Mo₈₈Si₂C₁₄H₃₈N₂), in a periodic cell of 12.96 by 13.34 Å at 117° (1.54 nm²) that is 27.5 Å high.", "dft": "Plane-wave PAW DFT, with a cutoff of 510 eV (around which the plane waves fade out), a 2×2 mesh of k-points shifted from Γ by 0.5 and 0.5 of a step, Gaussian smearing of 0.2 eV and a dipole correction. Structures were converged on r²SCAN+rVV10's own forces, to 0.03 eV/Å unless a doubt says otherwise, by our optimiser, in which a learned potential only chooses the next point. Each energy is then a single point with a search for lower electronic states, magnetic ones included. The values in optB88-vdW, rev-vdW-DF2 and RPBE are such single points on r²SCAN+rVV10's structures, and not those methods' own minima or saddles. RPBE has no dispersion term, so can put a state that dispersion binds, as it does a large adsorbed molecule, far too high.", "search_for_reactions": "The sorts of reaction were chosen by rule, from the molecule's groups and the face's sites. Each was searched with the potential PET-MAD (PET-MAD-S 1.6, learned from r²SCAN without spin), with D3(BJ) added, from many conformers at a few sites of each kind, by climbing from half-made bonds and by driving them. DFT followed the likeliest paths of the likeliest sorts, going by their tops and by how firmly their products are held. A product is its own path's, and a lower one may lie at another site. A saddle has a negative curvature in DFT, and was followed down on both sides. No barrier was searched for between the layer and a path's own start. A lower path, or another reaction altogether, may exist.", "warnings": "The optimiser's points go through the program's interface for dynamics, which can warn of a trajectory's energy whenever the search jumps to an unrelated structure. A real change of electronic state at a given structure shows against its single point, and is then listed as a doubt.", "states": "All of these are r²SCAN+rVV10's, unless a key names another method. An atom's number is its place in the cell, and a bonded neighbour is any atom within about 1.3 times the sum of the covalent radii, which at a saddle can be a mere contact. Energies count from the surface before the step, with any arriving gas far away. An imaginary wavenumber is from DFT's curvature along a direction that the optimiser's model gave, so its size is a lower limit. The dipole is the whole cell's, and is positive where its positive end is on top. Lists of vibrations hold the other atoms still, and so can give a smaller imaginary one. Positions are those of the molecule and the atoms that hold it, with the vacuum along +z."}, "known_errors": ["This method's transition states missed our check against measurements: r²SCAN+rVV10 put 18 of 19, mostly of small molecules on silicon and metals, lower against the gas than experiments do, and was off by 0.38 eV on average (76% of their mean size, or 3.7 decades in a rate at 250 °C), and rev-vdW-DF2 by 0.30 eV (59%). A second check judged r²SCAN+rVV10's mean errors by pass marks that we fixed beforehand. Its measurements are mostly of small molecules, and its desorptions mostly of weakly bound ones, near 200 K. The 55 free-energy barriers to desorption from metals were 22% off, mostly too high, which passes, but is no better than guessing one value for all (rev-vdW-DF2 was 30% off, mostly too low, and misses). Without Au and Ag r²SCAN+rVV10's error is 32%, which would miss. The 31 on bare oxides and graphite were 18% off, which passes (rev-vdW-DF2 was 29% off, and misses). The 20 prefactors of desorption were 1.5 decades off, mostly too high, which only just passes, but is no better than guessing one value for all. The 16 free-energy barriers to a first reaction on metals were 26% off, mostly too low, which misses (rev-vdW-DF2 was 26% off, mostly too low, and misses). The 14 free-energy barriers to a layer's decomposition on metals were 51% off, mostly too high, which misses, and is no better than guessing one value for all (rev-vdW-DF2 was 50% off, and misses). The worst was four times too high, in a perfect layer that left its fragments no free site, and 3 more layers gave no value. The 10 chances that a precursor reacts at a collision were 4.2 decades off, too high in 8, which misses, and is no better than guessing one value for all (rev-vdW-DF2 was 4.0 decades off, too high in 8, and misses). About half of those references are our estimates from the dose that saturates a face, whereas the calculation is for its best site. The 12 chances that H₂ or CH₄ reacts at a collision with a metal were 1.6 decades off, too high in 12, which passes (rev-vdW-DF2 was 1.0 decades off, too high in 10, and passes). The 43 full layers' densities were 27% off, which misses. On metals the outcome was right for 42 of 43 molecules that react on heating, and 18 of 27 that leave whole, which misses. Another 5 of its slowest cases hadn't ended. No rate was checked for a precursor of Mo, Ru or Hf, on a native oxide, or for any precursor on a layer.", "Outside the rates, energies are electronic ones, extrapolated to no smearing, with no zero-point, thermal or entropy terms and no spin–orbit coupling. They hold for this slab and coverage, and the slab's size wasn't varied for this case.", "The layer is one small, perfect patch, and its neighbours' rearranging adds noise to every energy. A molecule beside a gap, a step or an earlier loss may go much sooner. One that has made further bonds to the face or to its neighbours, which this layer leaves out, may go much later.", "These are calculated steps on ideal slabs, and no forecast of whether or where a film grows, even where the methods agree. A rule that we built on such steps called 22 of 50 published cases of selective deposition rightly (44%), where always saying “no selectivity” gets 25."], "doubts": ["Only the scission of one of each molecule's Si–C bonds was searched. Its other bonds may part far sooner.", "Some of these results are doubtful; see the notes after them."], "reactions": [{"sort": "Si–C scission", "equation": "C₃H₉Si* → CH₃* + C₂H₆Si*", "reacting_bonds": {"where_the_path's_search_began": "with the C brought to a Mo atom bonded to one C, ten Mo and one Si, for the first molecule that was tried", "bonds_to_break": ["Si132–C137"], "pairs_that_the_search_drew_together": ["C137–Mo72"]}, "outcome": "One saddle was found on the path.", "values": [{"quantity": "energy of the highest saddle, from the surface before it", "eV": {"r²SCAN+rVV10": 0.46, "optB88-vdW": 0.48, "rev-vdW-DF2": 0.45, "RPBE": 0.51}, "agreement": "The slab's 3 methods with dispersion agree on the sign, and span 0.03 eV, or 7% of r²SCAN+rVV10's value. RPBE, without dispersion, has the same sign as r²SCAN+rVV10."}, {"quantity": "reaction energy with all the products on the surface, from the surface before it", "eV": {"r²SCAN+rVV10": 0.04, "optB88-vdW": 0.07, "rev-vdW-DF2": 0.04, "RPBE": 0.14}, "agreement": "The slab's 3 methods with dispersion agree on the sign, and span 0.03 eV, about a value near zero. RPBE, without dispersion, has the same sign as r²SCAN+rVV10."}], "states": [{"state": "the path's start", "is": "a minimum", "energy_eV": 0.0, "lengths_Å": {"Si132–C137": 1.93, "C137–Mo72": 2.61}}, {"state": "the saddle", "is": "a saddle", "energy_eV": 0.46, "lengths_Å": {"Si132–C137": 2.3, "C137–Mo72": 2.4}, "imaginary_wavenumber_per_cm": 263, "bonded_neighbours_Å": {"Mo72": "C137 2.40, Si132 2.55, 10 Mo at 2.68 to 3.17", "Si132": "C133 1.89, C141 1.92, C137 2.30, Mo72 2.55, Mo77 2.57, Mo76 2.69", "C137": "H139 1.09, H138 1.10, H140 1.12, Si132 2.30, Mo72 2.40"}, "bader_charges_e": {"Mo72": 0.19, "Si132": 1.43, "C137": -0.49}, "work_function_eV": 3.17, "dipole_e_Å": 1.43, "other_bonds_since_the_reactants": "Mo72–H140 parted"}, {"state": "the path's end", "is": "a minimum", "energy_eV": 0.04, "lengths_Å": {"Si132–C137": 3.05, "C137–Mo72": 2.31}, "bonded_neighbours_Å": {"Mo72": "C137 2.31, Si132 2.63, 10 Mo at 2.66 to 3.22", "Si132": "C133 1.89, C141 1.94, Mo77 2.50, Mo72 2.63, Mo76 2.64", "C137": "H138 1.09, H139 1.09, H140 1.14, Mo72 2.31, Mo68 2.40"}, "bader_charges_e": {"Mo72": 0.26, "Si132": 1.13, "C137": -0.45}, "work_function_eV": 3.21, "dipole_e_Å": 1.39, "other_bonds_since_the_reactants": "Mo68–C137 and Mo68–H140 formed, and Mo72–H140 parted"}], "vibrations_at_its_top": {"method": "r²SCAN+rVV10, harmonic, with imaginary wavenumbers written as negative", "moving_atoms": "CH4Si", "zero_point_energy_less_the_reactants_eV": -0.04, "wavenumbers_per_cm": [3098, 2986, 2705, 2562, 1426, 1351, 1232, 1154, 932, 675, 622, 480, 426, 365, 238, 231, 180, -251]}, "positions_Å": {"the saddle": "Mo72 1.55 10.77 12.66; Mo76 -0.78 12.92 12.70; Mo77 -1.18 10.24 12.64; Si132 0.03 11.27 14.66; C133 -0.28 10.25 16.23; C137 2.30 11.00 14.93; H138 2.12 11.76 15.70; H139 2.32 10.02 15.43; H140 3.37 11.21 14.68; C141 -0.28 13.04 15.33", "the path's end": "Mo68 4.19 11.33 12.63; Mo72 1.59 10.76 12.73; Mo76 -0.79 12.93 12.68; Mo77 -1.22 10.22 12.63; Si132 -0.14 11.26 14.63; C133 0.03 10.35 16.28; C137 2.90 11.00 14.62; H138 2.66 11.86 15.25; H139 2.65 10.09 15.18; H140 4.04 10.96 14.65; C141 -0.43 13.05 15.32"}}], "rates": {"about": "Rates are by transition-state theory, from each named method's energies on r²SCAN+rVV10's structures, with a value for each temperature. The spread is the range of the methods' logarithms. rev-vdW-DF2 and optB88-vdW are close kin, so their agreement shows little. Gases are ideal, with their translation, rigid rotation, symmetry number and spin. Calculated vibrations are r²SCAN+rVV10's harmonic ones, of the whole molecule and of the surface's light atoms that it engages. A small imaginary one counts as real, and any under 50 cm⁻¹ is raised to that. Estimated vibrations come from a rule of ours, which turns a gas's rigid motions into soft vibrations and is fitted to calculated ones, so their prefactors are only typical ones. On 919 calculated states, most of them outside that fit, it misses the free energy's thermal part by 12% on average (about 13-fold in a rate at 280 °C), and by far more with bulky ligands, so it's shifted to match a like calculated state where there is one. “At once” marks a constant over kT/h, about 10¹³ s⁻¹, where this theory fails and no spread is given. A reaction's rate is how fast an unreacted site is converted for good, if that were its only reaction. A product can fall back until its by-product leaves, or until a further step uses it up, which is assumed to take a second. Only the time that a site spends unreacted is counted, so a rate can exceed that step's. Tunnelling, other conformers and a weakly bound molecule's free gliding are left out, so the spread isn't the whole error. These are single steps on an ideal face, and not rates of growth.", "celsius": [150, 250, 350, 450], "reactions": [{"equation": "C₃H₉Si* → CH₃* + C₂H₆Si*", "note": "By r²SCAN+rVV10 at 150 °C its product mostly falls back, so its rate rests on the assumed further step, and would be higher if that is quicker, as when its parts move apart on the metal or one of them desorbs.", "vibrations": "calculated and estimated", "over_its_transition_state": {"log10_prefactor_per_second_at_250_C": 13.1, "arrhenius_activation_energy_eV_at_250_C": {"r²SCAN+rVV10": 0.45, "rev-vdW-DF2": 0.43, "optB88-vdW": 0.46}, "log10_rate_constant_per_second": {"r²SCAN+rVV10": [7.7, 8.7, 9.4, 9.9], "rev-vdW-DF2": [7.9, 8.9, 9.5, 10.0], "optB88-vdW": [7.5, 8.6, 9.3, 9.8], "spread": [0.4, 0.3, 0.2, 0.2]}}, "log10_reverse_rate_constant_per_second": {"r²SCAN+rVV10": [7.9, 8.9, 9.7, 10.2], "rev-vdW-DF2": [8.1, 9.1, 9.8, 10.3], "optB88-vdW": [8.1, 9.1, 9.8, 10.3], "spread": [0.2, 0.2, 0.1, 0.1]}, "log10_rate_of_first_reaching_its_product_per_site_per_second": {"r²SCAN+rVV10": [7.7, 8.7, 9.4, 9.9], "rev-vdW-DF2": [7.9, 8.9, 9.5, 10.0], "optB88-vdW": [7.5, 8.6, 9.3, 9.8], "spread": [0.4, 0.3, 0.2, 0.2]}, "log10_rate_per_site_per_second": {"r²SCAN+rVV10": [-0.2, -0.2, -0.3, -0.3], "rev-vdW-DF2": [-0.2, -0.2, -0.2, -0.3], "optB88-vdW": [-0.5, -0.5, -0.5, -0.5], "spread": [0.3, 0.3, 0.3, 0.2]}}]}, "notes_on_the_results": {"doubts": ["In C₃H₉Si* → CH₃* + C₂H₆Si* nothing was followed to the gas. Its products lie where the path ended, which may be far above their lowest places. So the molecule may decompose nearly as fast as it crosses that top."]}, "run_times": ["r²SCAN+rVV10 relaxation, with the learned potential PET-MAD choosing the steps, 2 runs (144 atoms): 234 to 514 s each on 16 vCPUs (AMD EPYC, Intel Xeon).", "r²SCAN+rVV10 single point, with a search for lower electronic states, 5 runs (144 atoms): 2,005 to 3,315 s each on 16 vCPUs (Intel Xeon).", "search for the step's paths with the learned potential PET-MAD and D3(BJ) (144 atoms): 1,107 s on 32 vCPUs (Intel Xeon).", "r²SCAN+rVV10 search for saddles and their ends in the DFT code, with the learned potential PET-MAD choosing the steps (144 atoms): 12,242 s on 16 vCPUs (Intel Xeon).", "rev-vdW-DF2 single point, with a search for lower electronic states (144 atoms): 911 s on 16 vCPUs (Intel Xeon).", "optB88-vdW single point, with a search for lower electronic states (144 atoms): 1,611 s on 16 vCPUs (Intel Xeon).", "RPBE single point, with a search for lower electronic states (144 atoms): 1,650 s on 16 vCPUs (Intel Xeon).", "rev-vdW-DF2 single points on 2 structures in the DFT code, with a search for lower electronic states (144 atoms): 1,224 s on 16 vCPUs (Intel Xeon).", "optB88-vdW single points on 2 structures in the DFT code, with a search for lower electronic states (144 atoms): 1,140 s on 16 vCPUs (AMD EPYC).", "RPBE single points on 2 structures in the DFT code, with a search for lower electronic states (144 atoms): 1,897 s on 16 vCPUs (Intel Xeon).", "r²SCAN+rVV10 force constants by finite differences in the DFT code, 4 runs (144 atoms): 963 to 5,036 s each on 16 vCPUs (Intel Xeon)."]}